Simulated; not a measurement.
{"formula": "Ba2CdBr6", "space_group": "P2_1/c", "property": "band gap", "method": {"name": "HSE06, without phonons or spin–orbit coupling, but for the values that name the coupling", "program": "dft"}, "structure": {"cell": {"a": 6.917, "b": 8.416, "c": 12.11, "beta": 123.46}, "sites": [["Ba", "4e", 0.2902, 0.1101, 0.7428], ["Cd", "2a", 0, 0, 0], ["Br", "4e", 0.1616, 0.0218, 0.2604], ["Br", "4e", 0.2097, 0.696, 0.0512], ["Br", "4e", 0.3875, 0.1686, 0.0509]], "relaxed_in": "r²SCAN+rVV10", "starting_structure": "a calculated one from the Alexandria database"}, "values": {"band_gap_eV": 4.65, "gap_type": "direct", "valence_top_at": "Γ", "conduction_bottom_at": "Γ", "least_direct_gap_eV": 4.65, "band_gap_with_spin_orbit_eV": 4.59}, "ground_state": {"method": "r²SCAN+rVV10", "program": "dft", "energy_above_hull_meV_per_atom": 10, "band_gap_eV": 4.0, "magnetic_order": "none"}, "notes_on_the_results": {"notes": ["The gap with spin–orbit coupling is HSE06's, less the 0.06 eV that the coupling takes from the gap in r²SCAN on this structure."], "on_the_method": {"known_error": "In our tests on ten ionic halides to which it gave 4 to 6 eV, HSE06 was 1.1 to 2.6 eV narrower than the measured band gap."}}, "run_times": {"this_property": ["HSE06 single point with band energies (18 atoms, 12 k-points, bands at 6 k-points): 30 s on 16 vCPUs (Intel Xeon).", "r²SCAN single point (18 atoms, 24 k-points): 22 s on 4 vCPUs (Intel Xeon).", "r²SCAN single point (18 atoms, 72 k-points): 12 s on 16 vCPUs (Intel Xeon).", "r²SCAN single point with band energies (18 atoms, 24 k-points, bands at 53 k-points): 15 s on 16 vCPUs (Intel Xeon).", "r²SCAN single point with band energies (18 atoms, 24 k-points, bands at 5 k-points): 24 s on 4 vCPUs (Intel Xeon).", "r²SCAN+SOC single point with band energies (18 atoms, 24 k-points, with a search for the band edges over many further k-points): 58 s on 16 vCPUs (Intel Xeon).", "Together these used 34 vCPU-minutes.", "Of these, the runs added for a study of the band edges with spin–orbit coupling (methods run: r²SCAN, r²SCAN+SOC) used 26 vCPU-minutes.", "A calculation may also rest on runs that weren't added for it."]}}